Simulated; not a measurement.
{"formula": "Ba5Cr3O13", "space_group": "P2_1", "property": "electric field gradients and quadrupole couplings", "method": {"name": "r²SCAN+U (U = 1 eV on Cr)", "program": "dft", "known_error": "In our tests on 74 crystals, none a known magnet or with a U, 83 quadrupole couplings lay typically 10% from the measured ones, but small ones can be far off, and in four salts with nearly degenerate d orbitals Fe's Mössbauer splittings were mostly 1.6 to 3 times too large."}, "notes": ["The gradients are for atoms at rest. Vzz is the tensor's principal value of largest size. A coupling is the size of eQVzz/h, for the isotope's tabulated quadrupole moment Q (Stone, IAEA, INDC(NDS)-0833, 2021). A site's number counts its element's sites in the structure's order.", "The gradients are those of the magnetic state, whose order, uneven filling of the orbitals or slight distortion can give a site a gradient or an asymmetry that the structure's symmetry forbids. Where it makes a site's atoms differ, the largest is given. An NQR line leaves out the hyperfine field of that order, which would split it.", "The remaining notes are on the crystal's structure and ground state.", "r²SCAN+U can choose the wrong magnetic order, or give one to a crystal that really has none."], "caution": "Some of these results are doubtful; see the notes after them.", "structure": {"cell": {"a": 10.383, "b": 7.91, "c": 10.373, "beta": 119.63}, "sites": [["Ba", "2a", 0.012, 0.0001, 0.2397], ["Ba", "2a", 0.2246, 0, 0.9778], ["Ba", "2a", 0.2308, 0.5027, 0.2138], ["Ba", "2a", 0.3265, 0.2509, 0.6705], ["Ba", "2a", 0.3273, 0.7537, 0.6729], ["Cr", "2a", 0.0395, 0.4993, 0.4076], ["Cr", "2a", 0.375, 0.4991, 0.9666], ["Cr", "2a", 0.4087, 0.0017, 0.3727], ["O", "2a", 0.0054, 0.9755, 0.003], ["O", "2a", 0.0926, 0.6727, 0.3497], ["O", "2a", 0.1037, 0.3252, 0.3631], ["O", "2a", 0.1297, 0.5011, 0.5959], ["O", "2a", 0.1492, 0.0006, 0.6703], ["O", "2a", 0.2637, 0.6724, 0.9139], ["O", "2a", 0.2662, 0.325, 0.9065], ["O", "2a", 0.3362, 0.9996, 0.483], ["O", "2a", 0.3519, 0.1689, 0.2649], ["O", "2a", 0.359, 0.8321, 0.2682], ["O", "2a", 0.4093, 0.5059, 0.5309], ["O", "2a", 0.4669, 0.5004, 0.8689], ["O", "2a", 0.4851, 0.5016, 0.1545]], "relaxed_in": "r²SCAN+U (U = 1 eV on Cr)", "starting_structure": "a calculated one from the Alexandria database"}, "values": {"sites": {"Ba1": {"Vzz_1e21_V_per_m2": -12.6, "asymmetry": 0.46, "isotope": "137Ba", "quadrupole_coupling_size_MHz": 71.7, "highest_NQR_line_MHz": 37.1}, "Ba2": {"Vzz_1e21_V_per_m2": -11.9, "asymmetry": 0.51, "isotope": "137Ba", "quadrupole_coupling_size_MHz": 67.9, "highest_NQR_line_MHz": 35.4}, "Ba3": {"Vzz_1e21_V_per_m2": -10.3, "asymmetry": 0.29, "isotope": "137Ba", "quadrupole_coupling_size_MHz": 58.5, "highest_NQR_line_MHz": 29.7}, "Ba4": {"Vzz_1e21_V_per_m2": -7.96, "asymmetry": 0.44, "isotope": "137Ba", "quadrupole_coupling_size_MHz": 45.4, "highest_NQR_line_MHz": 23.4}, "Ba5": {"Vzz_1e21_V_per_m2": -9.8, "asymmetry": 0.31, "isotope": "137Ba", "quadrupole_coupling_size_MHz": 55.9, "highest_NQR_line_MHz": 28.4}, "Cr1": {"Vzz_1e21_V_per_m2": 9.14, "asymmetry": 0.23, "isotope": "53Cr", "quadrupole_coupling_size_MHz": 33.2, "highest_NQR_line_MHz": 16.7}, "Cr2": {"Vzz_1e21_V_per_m2": 9.0, "asymmetry": 0.26, "isotope": "53Cr", "quadrupole_coupling_size_MHz": 32.7, "highest_NQR_line_MHz": 16.5}, "Cr3": {"Vzz_1e21_V_per_m2": -1.16, "asymmetry": 0.1, "isotope": "53Cr", "quadrupole_coupling_size_MHz": 4.21, "highest_NQR_line_MHz": 2.11}, "O1": {"Vzz_1e21_V_per_m2": 2.39, "asymmetry": 0.3, "Vzz_axis": "along b", "isotope": "17O", "quadrupole_coupling_size_MHz": 1.48, "highest_NQR_line_MHz": 0.437}, "O2": {"Vzz_1e21_V_per_m2": -4.1, "asymmetry": 0.76, "Vzz_axis": "at 90° to its shortest bond (to Cr)", "isotope": "17O", "quadrupole_coupling_size_MHz": 2.54, "highest_NQR_line_MHz": 0.697}, "O3": {"Vzz_1e21_V_per_m2": -4.71, "asymmetry": 0.44, "Vzz_axis": "at 88° to its shortest bond (to Cr)", "isotope": "17O", "quadrupole_coupling_size_MHz": 2.92, "highest_NQR_line_MHz": 0.845}, "O4": {"Vzz_1e21_V_per_m2": -4.33, "asymmetry": 0.84, "Vzz_axis": "at 87° to its shortest bond (to Cr)", "isotope": "17O", "quadrupole_coupling_size_MHz": 2.68, "highest_NQR_line_MHz": 0.728}, "O5": {"Vzz_1e21_V_per_m2": 3.66, "asymmetry": 0.95, "Vzz_axis": "towards a neighbouring Cr", "isotope": "17O", "quadrupole_coupling_size_MHz": 2.27, "highest_NQR_line_MHz": 0.604}, "O6": {"Vzz_1e21_V_per_m2": -4.2, "asymmetry": 0.82, "Vzz_axis": "at 90° to its shortest bond (to Cr)", "isotope": "17O", "quadrupole_coupling_size_MHz": 2.6, "highest_NQR_line_MHz": 0.708}, "O7": {"Vzz_1e21_V_per_m2": -4.81, "asymmetry": 0.47, "Vzz_axis": "at 89° to its shortest bond (to Cr)", "isotope": "17O", "quadrupole_coupling_size_MHz": 2.98, "highest_NQR_line_MHz": 0.859}, "O8": {"Vzz_1e21_V_per_m2": 3.29, "asymmetry": 0.26, "Vzz_axis": "towards a neighbouring Cr", "isotope": "17O", "quadrupole_coupling_size_MHz": 2.04, "highest_NQR_line_MHz": 0.604}, "O9": {"Vzz_1e21_V_per_m2": 3.0, "asymmetry": 0.36, "Vzz_axis": "towards a neighbouring Cr", "isotope": "17O", "quadrupole_coupling_size_MHz": 1.86, "highest_NQR_line_MHz": 0.543}, "O10": {"Vzz_1e21_V_per_m2": 3.02, "asymmetry": 0.34, "Vzz_axis": "towards a neighbouring Cr", "isotope": "17O", "quadrupole_coupling_size_MHz": 1.87, "highest_NQR_line_MHz": 0.549}, "O11": {"Vzz_1e21_V_per_m2": 3.23, "asymmetry": 0.05, "Vzz_axis": "towards a neighbouring Cr", "isotope": "17O", "quadrupole_coupling_size_MHz": 2.0, "highest_NQR_line_MHz": 0.6}, "O12": {"Vzz_1e21_V_per_m2": -4.22, "asymmetry": 0.83, "Vzz_axis": "at 87° to its shortest bond (to Cr)", "isotope": "17O", "quadrupole_coupling_size_MHz": 2.61, "highest_NQR_line_MHz": 0.71}, "O13": {"Vzz_1e21_V_per_m2": -3.43, "asymmetry": 0.99, "isotope": "17O", "quadrupole_coupling_size_MHz": 2.13, "highest_NQR_line_MHz": 0.564}}}, "ground_state": {"method": "r²SCAN+U", "program": "dft", "energy_above_hull_meV_per_atom": 5, "magnetic_order": "ferromagnetic", "kind_of_order_is_decided_in_this_method": false}, "notes_on_the_results": {"notes": ["By Löwdin's projections, O3's p orbital along the axis of Vzz holds 1.71 electrons, and the two across it 1.56 each on average; O4's p orbital along the axis of Vzz holds 1.70 electrons, and the two across it 1.57 each on average; O7's p orbital along the axis of Vzz holds 1.71 electrons, and the two across it 1.56 each on average. These counts move charge from anions to cations, so they compare only between sites with like neighbours, and to about 0.03 electron. In our tests an imbalance of under 0.2 electron followed the gradient poorly.", "Where the asymmetry is near 1, Vzz's sign and axis say little.", "The remaining notes are on the crystal's structure and ground state.", "The magnetic order is undecided, since the lowest states are too close to rank with confidence.", "The electrons with a U may settle in several states, and this is the lowest that a search found in this cell.", "In our tests on oxides of tetravalent or pentavalent Cr, so narrow a gap in r²SCAN with a U was typically a quarter of HSE06's. So it may be several times too narrow, though the only one that we could set against measurement was too wide."]}, "run_times": {"this_property": ["r²SCAN+U single point with electric field gradients (42 atoms, 60 k-points, spin-polarised): 4.8 min on 16 vCPUs (AMD EPYC).", "r²SCAN+U single point (42 atoms, 60 k-points, spin-polarised): 4.5 min on 16 vCPUs (AMD EPYC).", "Together these used 2.5 vCPU-hours."]}}